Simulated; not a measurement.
{"formula": "Tl2Te3", "space_group": "Cc", "property": "an insulator's quasiparticle gap, with spin–orbit coupling", "method": {"name": "G₀W₀ with spin–orbit coupling, starting from the crystal as relaxed in r²SCAN+rVV10", "program": "dft", "run_in": "G₀W₀ with spin–orbit coupling", "as_run": ["G₀W₀ from r²SCAN, by the DFT code, on the structure that r²SCAN+rVV10 relaxed in the DFT code, with the screening's full dependence on frequency and without phonons. Each band edge is then moved as spin–orbit coupling moves it in r²SCAN."], "by_quantity": ["band gap, least direct gap: G₀W₀ from r²SCAN, plus r²SCAN's shift by spin–orbit coupling"], "in_general": "One step of many-body perturbation theory corrects the band edges, usually r²SCAN's. With elements beyond Ni, each then moves as spin–orbit coupling moves it in r²SCAN. Excitons and phonons are left out. On 23 heavy-atom crystals it missed measured gaps by 0.2 eV on average and 0.9 at worst, mostly too wide. Beyond those, CsF's was 0.8 too narrow. Copper's filled d levels make gaps about 1 eV too narrow, probably partly because our basis is incomplete. The DFT code calculates the quasiparticle levels, and r²SCAN's with and without the coupling. Our own scripts extrapolate the first in plane waves and k-points, interpolate them onto the crystal's denser bands, and add the coupling's effect.", "caveats": ["No parameter was fitted to measurement, but r²SCAN is G₀W₀'s usual start here because it came nearest to measured gaps in tests, which may have included this crystal."]}, "notes": ["G₀W₀ from r²SCAN, by the DFT code, on the structure that r²SCAN+rVV10 relaxed in the DFT code, with the screening's full dependence on frequency and without phonons. Each band edge is then moved as spin–orbit coupling moves it in r²SCAN."], "caution": "Some of these results are doubtful; see the notes after them.", "values": {"band_gap_by_G₀W₀_plus_r²SCAN's_shift_by_spin–orbit_coupling_in_eV": 0.57, "least_direct_gap_by_G₀W₀_plus_r²SCAN's_shift_by_spin–orbit_coupling_in_eV": 1.01, "excess_of_the_least_direct_gap_over_the_band_gap_by_G₀W₀_plus_r²SCAN's_shift_by_spin–orbit_coupling_in_eV": 0.44}, "structure": {"cell": {"a": 12.005, "b": 6.732, "c": 10.298, "beta": 123}, "sites": [["Tl", "4a", 0, 0.0127, 0], ["Tl", "4a", 0.0747, 0.4112, 0.7403], ["Te", "4a", 0.266, 0.2326, 0.5206], ["Te", "4a", 0.2852, 0.3537, 0.1375], ["Te", "4a", 0.3308, 0.0511, 0.8013]], "relaxed_in": "r²SCAN+rVV10", "starting_structure": "a calculated one from the Materials Project"}, "notes_on_the_results": {"notes": ["Band gap in G₀W₀, with spin–orbit coupling: 0.57 eV, indirect, from a point near k = (0.42, 0, −0.58) to a point near k = (0, 0.41, 0). The least direct gap is 1.01 eV, at a point near k = (0.15, 0.54, −0.01). Here k is in the reciprocal axes of the conventional cell. Without the coupling the band gap is 0.75 eV. The steps and the error that follow are of that gap.", "In r²SCAN without rVV10, G₀W₀'s two edge states lie 0.52 eV apart. With bare exact exchange in place of r²SCAN's exchange and correlation they would lie 4.3 eV apart, so screening takes back 3.6 eV. The quasiparticles' weights Z are 0.75 at the top and 0.75 at the bottom.", "Convergence: 18 k-points, with the screening and the empty bands cut off at 100 eV, give an unconverged 0.76 eV. Extrapolating the mesh, from 9 and 18 points, changes that by −0.03 eV. Extrapolating the basis, by runs with harder PAW files and cutoffs of up to 260 eV on a coarser mesh, and by a remainder that is fitted to higher cutoffs in small cells, changes it by +0.02 eV. An edge lies between the mesh's points, where the correction is interpolated. The numerical error is about ±0.08 eV, mostly from the basis."], "on_the_method": {"caveats": ["An edge lies between the mesh's points, where the correction is interpolated. The numerical error is about ±0.08 eV, mostly from the basis."], "uncertainty_of_the_calculation": {"band gap": "0.08 eV"}}}, "run_times": {"this_calculation": ["G₀W₀@r²SCAN quasiparticle energies with their ground state, 3 runs (10 atoms): from 13 s (4 k-points, 867 bands, 100 eV screening cutoff) to 34 s (9 k-points, 867 bands, 100 eV screening cutoff) on 4 vCPUs (AMD EPYC), summing to 74 s.", "G₀W₀@r²SCAN quasiparticle energies with their ground state, 2 runs (10 atoms): 29 s (4 k-points, 1,770 bands, 165 eV screening cutoff) and 35 s (18 k-points, 867 bands, 100 eV screening cutoff) on 16 vCPUs (Intel Xeon).", "G₀W₀@r²SCAN quasiparticle energies with their ground state (10 atoms, 4 k-points, 3,413 bands, 260 eV screening cutoff): 81 s on 60 vCPUs (AMD EPYC).", "r²SCAN+rVV10 single point with band energies, 2 runs (10 atoms, 60 k-points): 19 s (bands at 8 k-points) and 34 s (bands at 5 k-points) on 4 vCPUs (Intel Xeon).", "r²SCAN single point, 2 runs (10 atoms): 9 s (36 k-points) and 28 s (108 k-points) on 4 vCPUs (Intel Xeon 6975P-C).", "r²SCAN single point with band energies, 5 runs (10 atoms, 60 k-points): from 12 s (bands at 4 k-points) to 70 s (bands at 115 k-points) on 4 vCPUs, summing to 2.6 min.", "r²SCAN+SOC single point with band energies (10 atoms, 48 k-points, with a search for the band edges over many further k-points): 4 s on one H100 GPU.", "Together these used 2.0 vCPU-hours and 4 s of an H100."]}}